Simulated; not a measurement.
{"material": "amorphous Y₁O₁.₀₉N₀.₂₇ on monolayer WSe₂", "family": "amorphous insulators on monolayer channels", "design": {"channel": "WSe2", "host": "Y", "guest": null, "share": 0.4, "nitrogen": 0.2}, "what": "one periodic stack of amorphous Y₁O₁.₀₉N₀.₂₇ and monolayer WSe₂, with two interfaces", "formula": "W12Y50H8N14O58Se24", "method": "A stack is periodic, with one perfect trigonal prismatic sheet of 12 formula units between the two faces of a film of the insulator. The film was melted and quenched alone by the learned potential PET-MAD, with every mass set to 25 u, and four hydrogens on each face, which extra anions balance (two H₂O in an oxide). Restraints kept it within 21 Å, the anions apart, and each hydrogen on an anion near its face. That potential, with D3's dispersion, laid the sheet on the film and set the stack's height. Then r²SCAN+rVV10 relaxed its atoms for up to about eight steps at Γ, and r²SCAN at one other k-point lined up the sheet and the film's middle by the potentials at their atoms. The insulator's edges are medians over 6 cells of the glass alone, which PET-MAD quenched and r²SCAN relaxed. They are from PBE0 with 1/ε∞ of exact exchange, in one snapshot of PET-MAD's zero-point and 300 K vibrations. The sheet is cut from the 2H crystal, as r²SCAN+rVV10 relaxes that. Its edges are the free sheet's in HSE06, each moved as spin–orbit coupling moves r²SCAN's. The code is our DFT code, but for the crystal, the spin–orbit shifts and the glass's ε∞, which are VASP's.", "check_against_measurements": {"summary": "This method failed its check, against 20 barriers for holes by photoemission on MoS₂ and WS₂ of one or more layers. A change of insulator was 1.31 eV off (root mean square), where 0.5 was allowed and predicting no change gives 1.28. The values were 1.0 eV off, and the worst, one each of TiO₂ and ZnO, 2.5 eV. Three changes of channel on silica were 0.95 eV off, against 0.57. Six conduction edges by internal photoemission were from 0.4 eV too low to 1.4 eV too high. These figures are from before hydrogen was tethered to the anions in the melt. The channel's gap, which the barrier for electrons subtracts, is unchecked, as are the density, the permittivity and the bonds.", "properties": {}}, "caveats": ["The barriers rest on the dipoles of the film's faces, which the potential and the assumed amount of hydrogen set, and the standard errors leave that out. The potential feels no long-range field, and nothing keeps a film unpolarised. So a stack's barriers are for the film's middle, between faces whose own can differ by 2 eV. An insulator that is grown on a sheet may meet it quite differently, and its screening of the sheet's gap isn't included.", "A stack has a gap if r²SCAN gives it over 0.3 eV at its one k-point. The others are averaged in, and the mean is unsound if they are the majority.", "By our own rule, a cell is partly crystallised if its cations' strongest Bragg peak is over half a perfect crystal's. Glassy ones have 0.15 to 0.4 of it, and some lie between.", "The hybrid's gaps of these glasses can miss those of real films by about 2 eV either way. Silica's is 9.9 eV against a measured 8.9 (Afanas'ev and Stesmans, 2000).", "The quick quench leaves defects in some films, such as molecules of water, or silicon with under four anions."], "this_stack": {"electron_barrier_ev": 2.781, "hole_barrier_ev": -0.744, "r2scan_gap_at_one_k_point_ev": 0.173}, "mean_of_all_stacks": {"electron_barrier_ev": 2.386, "hole_barrier_ev": -0.349, "percent_with_a_gap": 56.25}, "partly_crystallised": false, "strongest_bragg_peak_of_the_cations": 0.473, "closest_pair_across_without_hydrogen": {"atoms": "Se–O", "angstrom": 2.94}, "hydrogens_on_no_anion": 0, "oxygens_with_two_or_more_hydrogens": 0, "quench_ps": 14.7, "structure_from_learned_potential": {"lattice_angstrom": [[11.424, 0.0, 0.0], [-5.712, 9.894, 0.0], [0.0, 0.0, 25.221]], "sites_fractional": [["W", 0.1131, 0.6369, 0.0554], ["Se", 0.7802, 0.303, 0.9891], ["Se", 0.7779, 0.3028, 0.122], ["W", 0.2777, 0.9697, 0.0547], ["Se", 0.9447, 0.637, 0.9908], ["Se", 0.9439, 0.6363, 0.1203], ["W", 0.1092, 0.1338, 0.0563], ["Se", 0.778, 0.8045, 0.99], ["Se", 0.7787, 0.8028, 0.1226], ["W", 0.2781, 0.47, 0.056], ["Se", 0.9449, 0.1354, 0.99], ["Se", 0.9455, 0.137, 0.1227], ["W", 0.4455, 0.8027, 0.0557], ["Se", 0.1118, 0.4696, 0.9896], ["Se", 0.1121, 0.4692, 0.1212], ["W", 0.4434, 0.3024, 0.0544], ["Se", 0.1103, 0.9693, 0.989], ["Se", 0.1122, 0.9686, 0.1218], ["W", 0.6123, 0.6383, 0.0561], ["Se", 0.2725, 0.3003, 0.991], ["Se", 0.2786, 0.3026, 0.1213], ["W", 0.7801, 0.9702, 0.0566], ["Se", 0.4448, 0.6347, 0.9904], ["Se", 0.4447, 0.6364, 0.1223], ["W", 0.6129, 0.1377, 0.0551], ["Se", 0.2793, 0.803, 0.9893], ["Se", 0.2801, 0.8048, 0.1208], ["W", 0.7778, 0.4676, 0.0554], ["Se", 0.445, 0.1364, 0.989], ["Se", 0.4448, 0.1377, 0.1201], ["W", 0.9444, 0.8049, 0.0557], ["Se", 0.6144, 0.473, 0.9903], ["Se", 0.6087, 0.4668, 0.1198], ["W", 0.9448, 0.3021, 0.0557], ["Se", 0.614, 0.9697, 0.9901], ["Se", 0.6116, 0.9705, 0.1215], ["Y", 0.1345, 0.4556, 0.571], ["O", 0.7345, 0.9068, 0.3865], ["N", 0.0469, 0.6722, 0.8619], ["Y", 0.0266, 0.7363, 0.6693], ["Y", 0.938, 0.5425, 0.7829], ["O", 0.5624, 0.2168, 0.4184], ["Y", 0.3376, 0.8445, 0.8389], ["Y", 0.2936, 0.6942, 0.4815], ["O", 0.196, 0.1245, 0.2445], ["O", 0.3653, 0.8564, 0.7558], ["Y", 0.1779, 0.9089, 0.5551], ["Y", 0.7681, 0.3197, 0.46], ["Y", 0.3561, 0.2633, 0.5329], ["O", 0.737, 0.3529, 0.6617], ["O", 0.0623, 0.6664, 0.3234], ["O", 0.695, 0.8848, 0.5579], ["Y", 0.114, 0.1961, 0.6398], ["O", 0.7997, 0.7472, 0.8646], ["N", 0.9767, 0.7409, 0.5789], ["O", 0.6926, 0.5437, 0.2258], ["O", 0.3808, 0.9153, 0.5524], ["O", 0.4971, 0.096, 0.2502], ["O", 0.1943, 0.3446, 0.8159], ["O", 0.6903, 0.0933, 0.3176], ["Y", 0.6084, 0.3325, 0.2469], ["O", 0.4164, 0.9222, 0.4184], ["O", 0.6292, 0.3408, 0.8742], ["O", 0.8795, 0.7727, 0.292], ["O", 0.4193, 0.2346, 0.7828], ["O", 0.2734, 0.3045, 0.3909], ["O", 0.0513, 0.1037, 0.3333], ["Y", 0.8064, 0.7319, 0.3855], ["O", 0.9048, 0.3043, 0.4053], ["O", 0.9622, 0.1769, 0.7186], ["Y", 0.9789, 0.2116, 0.8036], ["Y", 0.2328, 0.613, 0.2962], ["Y", 0.8743, 0.118, 0.3602], ["O", 0.4881, 0.5537, 0.7969], ["O", 0.0934, 0.3932, 0.3266], ["Y", 0.0177, 0.8582, 0.8339], ["N", 0.743, 0.5408, 0.7716], ["O", 0.8195, 0.1032, 0.8655], ["Y", 0.191, 0.805, 0.3883], ["O", 0.9715, 0.1061, 0.4418], ["Y", 0.3393, 0.5307, 0.8535], ["O", 0.3562, 0.6231, 0.5592], ["O", 0.4267, 0.3993, 0.8866], ["Y", 0.2779, 0.011, 0.7397], ["Y", 0.1452, 0.4013, 0.4126], ["N", 0.4703, 0.7238, 0.6725], ["Y", 0.6975, 0.4321, 0.5904], ["Y", 0.6446, 0.6528, 0.7271], ["O", 0.9209, 0.0091, 0.6255], ["Y", 0.4797, 0.0606, 0.4847], ["O", 0.5042, 0.4336, 0.6938], ["O", 0.5099, 0.0549, 0.8525], ["O", 0.5809, 0.6163, 0.3653], ["Y", 0.7378, 0.8937, 0.8405], ["Y", 0.8125, 0.7921, 0.5935], ["O", 0.1272, 0.4796, 0.4897], ["Y", 0.2647, 0.6294, 0.7246], ["O", 0.4875, 0.1122, 0.706], ["Y", 0.4826, 0.0635, 0.3482], ["Y", 0.437, 0.0799, 0.6243], ["Y", 0.5702, 0.6242, 0.5042], ["N", 0.7904, 0.7564, 0.4789], ["O", 0.83, 0.4525, 0.527], ["Y", 0.4215, 0.5186, 0.6314], ["Y", 0.7639, 0.9422, 0.4716], ["O", 0.2411, 0.4301, 0.6886], ["Y", 0.559, 0.5834, 0.2773], ["O", 0.0494, 0.8402, 0.7503], ["O", 0.3467, 0.5134, 0.2684], ["O", 0.6995, 0.1129, 0.5018], ["O", 0.0294, 0.8693, 0.3902], ["Y", 0.4991, 0.7697, 0.3814], ["O", 0.606, 0.0216, 0.6329], ["Y", 0.9184, 0.3392, 0.6888], ["Y", 0.495, 0.8213, 0.5908], ["O", 0.8336, 0.757, 0.6784], ["Y", 0.7923, 0.1012, 0.586], ["Y", 0.1412, 0.0842, 0.417], ["O", 0.1121, 0.641, 0.2262], ["N", 0.2657, 0.6277, 0.3956], ["N", 0.7063, 0.8742, 0.7542], ["O", 0.2415, 0.6238, 0.8128], ["O", 0.184, 0.132, 0.7128], ["N", 0.4207, 0.8323, 0.3089], ["N", 0.0501, 0.5665, 0.7042], ["O", 0.2366, 0.8986, 0.6532], ["Y", 0.6157, 0.3317, 0.7327], ["Y", 0.3156, 0.3369, 0.7487], ["O", 0.6722, 0.8127, 0.2546], ["Y", 0.9237, 0.962, 0.7206], ["O", 0.2693, 0.0071, 0.3464], ["N", 0.6158, 0.5764, 0.5853], ["Y", 0.5283, 0.3981, 0.3931], ["Y", 0.0804, 0.9486, 0.3017], ["Y", 0.2516, 0.3052, 0.3023], ["O", 0.473, 0.4234, 0.4741], ["O", 0.5288, 0.2358, 0.5574], ["O", 0.253, 0.1085, 0.5955], ["Y", 0.4138, 0.1816, 0.8628], ["O", 0.4952, 0.7761, 0.872], ["O", 0.2729, 0.0769, 0.4841], ["Y", 0.9062, 0.6239, 0.2477], ["N", 0.9735, 0.2844, 0.6111], ["O", 0.255, 0.3527, 0.5802], ["O", 0.8099, 0.42, 0.2778], ["O", 0.5199, 0.7743, 0.4697], ["O", 0.1429, 0.7664, 0.477], ["Y", 0.564, 0.9311, 0.7157], ["Y", 0.9173, 0.4618, 0.3503], ["N", 0.8395, 0.3166, 0.7835], ["N", 0.8009, 0.52, 0.4096], ["Y", 0.5855, 0.9468, 0.2568], ["Y", 0.9176, 0.6531, 0.4913], ["O", 0.9617, 0.0058, 0.8098], ["Y", 0.6494, 0.5334, 0.8481], ["Y", 0.7165, 0.2155, 0.8573], ["O", 0.2427, 0.9782, 0.8348], ["N", 0.4834, 0.3578, 0.3042], ["H", 0.7615, 0.8225, 0.2606], ["H", 0.1321, 0.6242, 0.191], ["H", 0.4038, 0.0551, 0.2394], ["H", 0.2141, 0.1341, 0.2071], ["H", 0.1027, 0.6246, 0.8632], ["H", 0.5084, 0.8031, 0.9088], ["H", 0.4417, 0.3992, 0.9242], ["H", 0.9978, 0.6498, 0.8975]]}, "structure_after_r2scan": {"lattice_angstrom": [[11.424, 0.0, 0.0], [-5.712, 9.894, 0.0], [0.0, 0.0, 25.221]], "sites_fractional": [["W", 0.0613, 0.5766, 0.057], ["Se", 0.7261, 0.2422, 0.992], ["Se", 0.7261, 0.2405, 0.1255], ["W", 0.2252, 0.9074, 0.0565], ["Se", 0.8899, 0.5736, 0.9925], ["Se", 0.895, 0.5759, 0.1235], ["W", 0.058, 0.0749, 0.0583], ["Se", 0.7235, 0.7407, 0.9923], ["Se", 0.7263, 0.7412, 0.1263], ["W", 0.2259, 0.4077, 0.0573], ["Se", 0.8913, 0.0729, 0.9917], ["Se", 0.8932, 0.0752, 0.1256], ["W", 0.3915, 0.7421, 0.0581], ["Se", 0.058, 0.4067, 0.9911], ["Se", 0.0594, 0.4078, 0.1228], ["W", 0.3899, 0.241, 0.0576], ["Se", 0.0562, 0.9074, 0.9913], ["Se", 0.0595, 0.9077, 0.124], ["W", 0.5596, 0.5762, 0.06], ["Se", 0.223, 0.2396, 0.9911], ["Se", 0.2249, 0.2426, 0.124], ["W", 0.7277, 0.9077, 0.0594], ["Se", 0.3937, 0.5763, 0.9924], ["Se", 0.39, 0.5747, 0.1249], ["W", 0.5591, 0.0776, 0.0584], ["Se", 0.2276, 0.742, 0.9901], ["Se", 0.2261, 0.7435, 0.1234], ["W", 0.7257, 0.4067, 0.0594], ["Se", 0.3928, 0.0762, 0.991], ["Se", 0.3889, 0.0738, 0.1235], ["W", 0.8898, 0.7413, 0.0582], ["Se", 0.5624, 0.4104, 0.9946], ["Se", 0.5558, 0.4047, 0.1252], ["W", 0.8911, 0.2393, 0.058], ["Se", 0.5617, 0.9109, 0.9939], ["Se", 0.5587, 0.9093, 0.1247], ["Y", 0.1542, 0.4737, 0.5695], ["O", 0.7516, 0.9293, 0.3839], ["N", 0.0382, 0.68, 0.8644], ["Y", 0.0418, 0.7564, 0.6682], ["Y", 0.9521, 0.5588, 0.7818], ["O", 0.5829, 0.2374, 0.4178], ["Y", 0.352, 0.8618, 0.8374], ["Y", 0.3101, 0.7153, 0.48], ["O", 0.2154, 0.1399, 0.2437], ["O", 0.3794, 0.8729, 0.7552], ["Y", 0.1944, 0.9299, 0.5537], ["Y", 0.7877, 0.3379, 0.4602], ["Y", 0.3754, 0.2843, 0.5316], ["O", 0.7495, 0.3673, 0.6604], ["O", 0.0848, 0.6984, 0.3188], ["O", 0.7093, 0.9008, 0.5563], ["Y", 0.1301, 0.215, 0.6384], ["O", 0.8068, 0.7637, 0.8657], ["N", 0.9929, 0.763, 0.5781], ["O", 0.7086, 0.5503, 0.2204], ["O", 0.3966, 0.9347, 0.5512], ["O", 0.5144, 0.1119, 0.2455], ["O", 0.2054, 0.3624, 0.8131], ["O", 0.7086, 0.1165, 0.3159], ["Y", 0.6312, 0.3459, 0.2499], ["O", 0.4334, 0.9428, 0.4169], ["O", 0.6381, 0.3574, 0.8792], ["O", 0.8926, 0.7888, 0.2883], ["O", 0.4341, 0.2522, 0.7832], ["O", 0.2897, 0.3218, 0.3909], ["O", 0.0679, 0.1211, 0.3313], ["Y", 0.8225, 0.7565, 0.3844], ["O", 0.9259, 0.3305, 0.4035], ["O", 0.9767, 0.1957, 0.7177], ["Y", 0.9895, 0.2293, 0.8022], ["Y", 0.2507, 0.6275, 0.2962], ["Y", 0.8959, 0.1442, 0.3586], ["O", 0.4992, 0.5676, 0.796], ["O", 0.1179, 0.4059, 0.3254], ["Y", 0.0256, 0.8725, 0.8319], ["N", 0.7566, 0.5578, 0.7723], ["O", 0.8297, 0.124, 0.8666], ["Y", 0.2105, 0.8285, 0.3872], ["O", 0.9882, 0.1288, 0.4395], ["Y", 0.3496, 0.5463, 0.8508], ["O", 0.3762, 0.642, 0.5568], ["O", 0.4229, 0.4067, 0.888], ["Y", 0.2911, 0.0276, 0.7383], ["Y", 0.1633, 0.4206, 0.412], ["N", 0.4841, 0.7419, 0.6715], ["Y", 0.7135, 0.4501, 0.5892], ["Y", 0.659, 0.672, 0.7265], ["O", 0.9353, 0.0276, 0.6253], ["Y", 0.4965, 0.0818, 0.4841], ["O", 0.5185, 0.4507, 0.6936], ["O", 0.5201, 0.0722, 0.8533], ["O", 0.5992, 0.6376, 0.3626], ["Y", 0.7509, 0.9135, 0.8399], ["Y", 0.8266, 0.8101, 0.5937], ["O", 0.1447, 0.5006, 0.4884], ["Y", 0.2774, 0.646, 0.7237], ["O", 0.5007, 0.1291, 0.7055], ["Y", 0.5017, 0.0845, 0.3484], ["Y", 0.4533, 0.099, 0.6234], ["Y", 0.5858, 0.6452, 0.5044], ["N", 0.8053, 0.7772, 0.4762], ["O", 0.8438, 0.4743, 0.5249], ["Y", 0.4384, 0.5381, 0.6306], ["Y", 0.7773, 0.9623, 0.4698], ["O", 0.257, 0.4486, 0.6876], ["Y", 0.58, 0.5995, 0.2754], ["O", 0.0636, 0.8602, 0.7491], ["O", 0.3689, 0.5318, 0.2683], ["O", 0.7172, 0.132, 0.5006], ["O", 0.0466, 0.8904, 0.3879], ["Y", 0.5159, 0.7865, 0.3797], ["O", 0.6223, 0.0398, 0.6318], ["Y", 0.9333, 0.3575, 0.6865], ["Y", 0.5101, 0.8403, 0.5897], ["O", 0.8474, 0.7759, 0.6783], ["Y", 0.8093, 0.1181, 0.5855], ["Y", 0.1577, 0.104, 0.4162], ["O", 0.1055, 0.6091, 0.2247], ["N", 0.2767, 0.6471, 0.3928], ["N", 0.7186, 0.8912, 0.7543], ["O", 0.2466, 0.6404, 0.8134], ["O", 0.1983, 0.1495, 0.7116], ["N", 0.439, 0.8504, 0.3066], ["N", 0.0638, 0.5849, 0.7029], ["O", 0.253, 0.9183, 0.653], ["Y", 0.6294, 0.3489, 0.7307], ["Y", 0.3293, 0.3537, 0.747], ["O", 0.6872, 0.8275, 0.2483], ["Y", 0.9381, 0.9812, 0.7196], ["O", 0.2888, 0.0283, 0.345], ["N", 0.6315, 0.5934, 0.5847], ["Y", 0.5545, 0.422, 0.3933], ["Y", 0.0961, 0.9633, 0.3015], ["Y", 0.2682, 0.3216, 0.3032], ["O", 0.494, 0.4458, 0.4731], ["O", 0.5465, 0.2538, 0.5554], ["O", 0.2729, 0.1295, 0.5941], ["Y", 0.4212, 0.1966, 0.862], ["O", 0.5026, 0.7866, 0.8721], ["O", 0.2902, 0.0975, 0.4828], ["Y", 0.9239, 0.6391, 0.2469], ["N", 0.9898, 0.3041, 0.6089], ["O", 0.2726, 0.3712, 0.5789], ["O", 0.8304, 0.4429, 0.2816], ["O", 0.5359, 0.7946, 0.467], ["O", 0.1595, 0.788, 0.4756], ["Y", 0.5765, 0.947, 0.7142], ["Y", 0.9422, 0.4957, 0.353], ["N", 0.8518, 0.3338, 0.7821], ["N", 0.8177, 0.5437, 0.4082], ["Y", 0.6049, 0.9655, 0.2568], ["Y", 0.9336, 0.676, 0.4908], ["O", 0.971, 0.0227, 0.81], ["Y", 0.6597, 0.5487, 0.8466], ["Y", 0.7263, 0.2343, 0.8551], ["O", 0.2512, 0.9904, 0.836], ["N", 0.5055, 0.3751, 0.3043], ["H", 0.7763, 0.8385, 0.2568], ["H", 0.0852, 0.5321, 0.2028], ["H", 0.4185, 0.0611, 0.239], ["H", 0.2888, 0.1567, 0.2203], ["H", 0.1008, 0.6415, 0.8701], ["H", 0.5212, 0.8196, 0.9082], ["H", 0.4495, 0.4133, 0.9246], ["H", 0.977, 0.6523, 0.8969]]}, "definitions": "The barrier for holes is the channel's valence edge less the insulator's, and that for electrons is the insulator's conduction edge less the channel's. By our own rule, the glass's valence edge passes over one filled level for every 20 anions, which in oxides usually puts it 0.2 to 0.7 eV under the highest, and with nitrogen can put it further. Its conduction edge passes over up to as many empty levels that are spread over fewer than ten atoms.", "run_times": ["r²SCAN and HSE06 on the channel in our DFT code, 2 runs (3 to 12 atoms): 24 to 45 s each on 16 vCPUs (AMD EPYC, Intel Xeon).", "melt, quench and vibrations of the glass with PET-MAD, 6 runs (97 atoms): 2,168 to 2,797 s each on 4 vCPUs (AMD EPYC).", "r²SCAN relaxation of the glass in our DFT code, 6 runs (97 atoms): 116 to 589 s each on 16 vCPUs (AMD EPYC, Intel Xeon).", "levels of the glass in our DFT code, once with HSE06 and twice with dielectric-dependent PBE0, 6 runs (97 atoms): 223 to 347 s each on 16 vCPUs (AMD EPYC).", "melt and quench of the film with PET-MAD, 16 runs (130 atoms): 1,766 to 2,475 s each on 4 vCPUs (AMD EPYC).", "relaxation of the sheet on the film with PET-MAD and D3, 16 runs (166 atoms): 445 to 884 s each on 4 vCPUs (AMD EPYC).", "r²SCAN+rVV10 relaxation of the stack in our DFT code, 16 runs (166 atoms): 114 to 439 s each on 16 vCPUs (AMD EPYC, Intel Xeon)."]}